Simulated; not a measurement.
{"formula": "YMnNi4", "space_group": "F-43m", "property": "Bader charges", "method": {"name": "r²SCAN, with Bader's analysis of the density", "program": "our DFT code", "known_error": "In our tests on over 100 crystals, our DFT code's and VASP's mean charges of an element differed by 0.01 e in the median, and by about 0.3 e at most, in perchlorates, where our DFT code's match a calculation with all the electrons."}, "notes": ["A Bader charge is not an oxidation state: in a salt it's usually smaller, and in an alloy it also counts how the atoms share the space.", "Our own script averages the atoms' charges, and gives any maximum of the density on a bond between two like atoms of a non-metal or metalloid to those atoms.", "Electrons between the atoms, as in an electride, count as an atom's unless the density has a maximum there.", "The remaining notes are on the crystal's structure and ground state.", "A real form can lie above another if it is made at high pressure or temperature. DFT can also misrank two forms, as r²SCAN puts rutile above anatase, and hcp Co above bcc.", "r²SCAN can give a metal moments that are too large, or that the real one lacks, and can choose the wrong order."], "caution": "The crystal's structure or ground state is in some doubt; see the notes after the results.", "structure": {"cell": {"a": 6.887}, "sites": [["Y", "4a", 0, 0, 0], ["Mn", "4c", 0.25, 0.25, 0.25], ["Ni", "16e", 0.6238, 0.6238, 0.6238]], "relaxed_in": "r²SCAN", "starting_structure": "a calculated one from the Materials Project"}, "values": {"mean_charges_e": {"Y": 1.58, "Mn": 0.52, "Ni": -0.52}, "mean_basin_volumes_Å3": {"Y": 13.4, "Mn": 13.5, "Ni": 13.7}}, "ground_state": {"method": "r²SCAN", "program": "our DFT code", "energy_above_hull_meV_per_atom": 15, "magnetic_order": "ferromagnetic"}, "notes_on_the_results": {"notes": ["The remaining notes are on the crystal's structure and ground state.", "Another structure of this formula, one built by analogy with a form of LaNi₄Pt, in space group Cmmm, lies 9 meV per atom below the crystal."]}, "run_times": {"this_property": ["Our DFT code, r²SCAN single point with Bader charges (6 atoms, 10×10×10 k-mesh, spin-polarised): 26 s on 4 vCPUs (AMD EPYC)."]}}